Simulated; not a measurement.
{"series": "Ag through openings in monolayer 1H-TaS₂", "what_changes": "the opening", "about": "These values are gathered from the members' own records, and the series may have further members that aren't given here. A pair of members is compared in the methods that have both. The methods disagree on it if two put it in opposite orders, each by more than any stated margin, and it's otherwise too close to tell if one is within that margin. Signs are counted likewise. A percentage is null where the mean size is within the margin. Agreement between methods doesn't show that they're right.", "quantities": [{"quantity": "the barrier for one neutral atom to pass through, from where it lands on the upper face (0 where it falls into the opening; a low one can hide a deep trap, as it leaves out the energy to get away), in eV", "methods_and_checks": ["Plane-wave PAW DFT in our DFT code, on a neutral, free-standing sheet. r²SCAN+rVV10 (in TaS₂ and NbS₂, rev-vdW-DF2) relaxed the minima and paths, which the learned potential PET-MAD-S 1.6 proposed, and the other functionals are single points at its structures. The barriers are unchecked, as we found no measured one for a metal's passage through a known opening. Against related measurements, mostly on supported sheets or bulk crystals, r²SCAN+rVV10 missed two of our marks. Taking a top under the free atom's energy plus 0.3 eV as passable, it gave 4 of 5 reported outcomes (3 of them inferred with DFT's help), but not the only one that was blocked, Au at bilayer silica. For K on graphene it gave a binding 46% (0.46 eV) stronger, and a height just over 7% lower, than those on graphite, against marks of 25% and 7%. It met our marks on 6 bond lengths in graphene's holes (1.2% off on average; 4 are EXAFS fits of N-doped carbon powders) and on adatoms' sites and magnetism (5 of 6 right, but not Co's site). The search can miss a lower path or minimum. A second one, with other random starts and twice the effort, moved 5 of 58 random cases' barriers by over 0.1 eV: one down by 0.4 eV (53%), and four up by 8 to 14%. Another learned potential led DFT to a barrier over 0.1 eV lower in 2 of 27 (by 4 to 5%), and to such a deeper minimum in 1 of 28 (by 7% of its binding). Cells about twice as large moved 10 barriers by 0.05 eV on average (1.5% of their mean, but 45% of the smallest), and their binding energies by up to 7%, though the cases that depend most on the k-mesh weren't among them. In 4 cases VASP, on the same structures, differed by up to 0.02 eV in the barrier (at most 8%) and up to 0.13 eV in the binding energy (29% of that one)."], "members": [{"member": "O in place of one S of the upper face", "rev-vdW-DF2": 3.78, "r²SCAN+rVV10": 3.91, "RPBE": 3.91}, {"member": "no defect", "rev-vdW-DF2": 4.22, "r²SCAN+rVV10": 4.5, "RPBE": 4.26}, {"member": "one S vacancy in the upper face", "note": "On the way from below the atom meets a trap, out of which it has to climb about 3.9 eV in rev-vdW-DF2, more than the barrier from that side.", "rev-vdW-DF2": 3.85, "r²SCAN+rVV10": 3.84, "RPBE": 3.68}, {"member": "one Ta vacancy", "note": "From above the atom can stop at a height of 1.9 Å, but a way that never rises more than 0.1 eV above that leads on to a minimum that is 0.92 eV lower, in rev-vdW-DF2 on the coarser k-mesh. So that minimum is taken as the landing. In rev-vdW-DF2 the opening holds the atom 1.7 eV more tightly than the perfect sheet does, so getting away costs more than passing.", "rev-vdW-DF2": 0.02, "r²SCAN+rVV10": 0.01, "RPBE": 0.02}, {"member": "two S vacancies, one in each face and as close as they can be", "note": "In rev-vdW-DF2 the cell's moment is 1 μB at the upper landing and 0 at the top, so the barrier assumes that the spin changes freely on the way.", "rev-vdW-DF2": 1.68, "r²SCAN+rVV10": 1.75, "RPBE": 2.12}], "agreement": {"margin": 0.1, "all methods": {"on_each_member's_sign": {"agree": 4, "disagree": 0, "too_close_to_tell": 1}, "on_each_pair's_order": {"agree": 9, "disagree": 0, "too_close_to_tell": 1}}, "r²SCAN+rVV10 against rev-vdW-DF2": {"on_each_member's_sign": {"agree": 4, "disagree": 0, "too_close_to_tell": 1}, "on_each_pair's_order": {"agree": 9, "disagree": 0, "too_close_to_tell": 1}, "mean_difference": 0.092, "mean_absolute_difference_as_percent_of_the_mean_size": 3.7, "mean_absolute_difference_in_changes_between_members_as_percent_of_their_mean_size": 6.8}, "RPBE against rev-vdW-DF2": {"on_each_member's_sign": {"agree": 4, "disagree": 0, "too_close_to_tell": 1}, "on_each_pair's_order": {"agree": 9, "disagree": 0, "too_close_to_tell": 1}, "mean_difference": 0.088, "mean_absolute_difference_as_percent_of_the_mean_size": 5.8, "mean_absolute_difference_in_changes_between_members_as_percent_of_their_mean_size": 12.8}}}, {"quantity": "the atom's binding energy in the deepest minimum that was found at the opening with the sheet's atoms in their places, from the free atom (positive where it binds), in eV", "methods_and_checks": ["Plane-wave PAW DFT in our DFT code, on a neutral, free-standing sheet. r²SCAN+rVV10 (in TaS₂ and NbS₂, rev-vdW-DF2) relaxed the minima and paths, which the learned potential PET-MAD-S 1.6 proposed, and the other functionals are single points at its structures. The barriers are unchecked, as we found no measured one for a metal's passage through a known opening. Against related measurements, mostly on supported sheets or bulk crystals, r²SCAN+rVV10 missed two of our marks. Taking a top under the free atom's energy plus 0.3 eV as passable, it gave 4 of 5 reported outcomes (3 of them inferred with DFT's help), but not the only one that was blocked, Au at bilayer silica. For K on graphene it gave a binding 46% (0.46 eV) stronger, and a height just over 7% lower, than those on graphite, against marks of 25% and 7%. It met our marks on 6 bond lengths in graphene's holes (1.2% off on average; 4 are EXAFS fits of N-doped carbon powders) and on adatoms' sites and magnetism (5 of 6 right, but not Co's site). The search can miss a lower path or minimum. A second one, with other random starts and twice the effort, moved 5 of 58 random cases' barriers by over 0.1 eV: one down by 0.4 eV (53%), and four up by 8 to 14%. Another learned potential led DFT to a barrier over 0.1 eV lower in 2 of 27 (by 4 to 5%), and to such a deeper minimum in 1 of 28 (by 7% of its binding). Cells about twice as large moved 10 barriers by 0.05 eV on average (1.5% of their mean, but 45% of the smallest), and their binding energies by up to 7%, though the cases that depend most on the k-mesh weren't among them. In 4 cases VASP, on the same structures, differed by up to 0.02 eV in the barrier (at most 8%) and up to 0.13 eV in the binding energy (29% of that one)."], "members": [{"member": "O in place of one S of the upper face", "rev-vdW-DF2": 2.05, "r²SCAN+rVV10": 2.27, "RPBE": 1.43}, {"member": "no defect", "rev-vdW-DF2": 2.03, "RPBE": 1.35}, {"member": "one S vacancy in the upper face", "rev-vdW-DF2": 2.55, "r²SCAN+rVV10": 2.74, "RPBE": 1.79}, {"member": "one Ta vacancy", "rev-vdW-DF2": 3.7, "r²SCAN+rVV10": 4.11, "RPBE": 2.81}, {"member": "two S vacancies, one in each face and as close as they can be", "rev-vdW-DF2": 2.88, "r²SCAN+rVV10": 3.26, "RPBE": 2.15}]}]}